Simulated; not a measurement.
{"fragment": "AlH(CH3)", "formula": "AlCH4", "covered_by": "CH3CH(CH3)O*, 5 in the cell, or 3.7 a nm²", "face": "γ-TiAl(110)", "about": "Part of a network of reactions for the thermal atomic layer deposition of TiAl on itself. The slab was cut from the crystal at rev-vdW-DF2's lattice (a = 2.808, c = 4.064 Å), and is 8.4 Å thick, with its lowest 57% of atoms held and Al outermost. Its indices are those of the usual four-atom cell, whose a is √2 times that one. In rev-vdW-DF2 it had the lowest surface energy, by only 1 to 3%, of 8 endings of 5 low-index faces that aren't polar, each in its smallest cell, at chemical potentials midway between those of the film's equilibria with its two neighbouring solids. In rev-vdW-DF2's tests of this slab with Cl, CO and an adatom, a finer k-mesh than the energies' moved an energy of adsorption by up to 0.02 eV (1.3%), a wider cell (where the site was the same) by 0.02 eV (1.4%), and more held layers by 0.09 eV (6.0%), where the percentages are of those energies' mean size. The film is taken to be this form of the crystal, though it may grow in another, or be amorphous. The clean slab has no moment in rev-vdW-DF2, but r²SCAN+rVV10 has a magnetic state that is 5 meV an atom lower, which isn't used.", "method": "Plane-wave PAW DFT in our DFT code. rev-vdW-DF2 made the structures and vibrations, from starts that learned potentials proposed, and r²SCAN+rVV10, optB88-vdW and RPBE are single points on those structures. optB88-vdW is close kin to rev-vdW-DF2, so their agreement shows little. RPBE has no dispersion, so it binds large fragments too weakly, to the slab and to each other. A star marks what is adsorbed. Energies are electronic, with no zero-point energy unless they say so. PET-MAD ran with D3 dispersion. The slab is Al48Ti36, with its lowest 48 atoms held, in a cell of 1.37 nm² by 27.5 Å, with a dipole correction. Its k-mesh is 2×2 shifted for structures and 3×3 for energies, which are extrapolated from a Gaussian smearing of 0.2 eV. Each energy had a search for lower electronic states. rev-vdW-DF2's also tested for a magnet, and the other methods have spin only where it found one. In a bond or a structure the slab's atoms are marked (s) and the layer's (l), and z is from the slab's highest atom under the layer alone. Atoms count as bonded within 1.22 times the sum of their covalent radii plus 0.1 Å, and hollows of different stacking aren't told apart. Wavenumbers are with the slab held still, so by the reduced mass the stretch of a bond to one of its atoms is too low, by up to about half where that atom is much the lighter. The layer is held still too, so the stretch of a heavy atom's bond to one of its light atoms can be several times too low. The layer's copies are spectators, and whatever the equation names is added to them. Every structure has that same count, which stay whole on the slab but are arranged anew, and its energy is taken against the layer alone, as its own search arranged it, which needn't be the lowest way. What is added can squeeze the spectators into the rest of a small cell, which can cost more than on a wide face at this coverage. Only a metal atom that is added, bare or in a complex, may bond to spectators, and not if one of its ligands is their like. Any other bond to one counts as another species, and so as another step. Whether such a layer would form, or last at a process's temperature, isn't tested here.", "the_layer_alone_in_rev-vdW-DF2": {"copies_by_their_bonds": {"O to 2 Al": 5}}, "known_errors": ["Against 9 binding energies of H, O and small molecules on Ru, Rh and Ir, derived from measurements, the mean absolute error was 0.33 eV (29% of the mean size) in rev-vdW-DF2, 0.49 (43%) in r²SCAN+rVV10, 0.33 (29%) in optB88-vdW and 0.29 (25%) in RPBE. In rev-vdW-DF2, all of them were too strong. RPBE's error is mostly that of NH₃ and two alkanes, which it binds too weakly or not at all. In rev-vdW-DF2, 7 differences between them of over 0.2 eV (0.61 on average) were 25% off, and 100% had the right sign. So rev-vdW-DF2 missed our pass mark (0.2 eV and 25%, with differences under 50% off and 85% right in sign). Trends between faces are barely tested. No measured case had a halogen, a precursor or a large ligand, or was on Mo or a compound.", "In all 26 whole reactions that were checked against tabulated enthalpies (of metal halides, carbonyls and RuO₄), all four methods put the way from the gaseous precursor to the film too far uphill, by a mean 1.6 to 1.9 eV a molecule (47% to 57% of the mean size). Their spread doesn't show this error, and how it's shared among the steps is unknown.", "That check is of clean faces. Among spectators only two values were checked, water's binding among O on Ru and CO's barrier to burning among O on Rh (with 0.44 of a layer, against the measured 0.5), and the mean absolute error was 0.18 eV (20% of the mean size) in rev-vdW-DF2, 0.33 (37%) in r²SCAN+rVV10, 0.18 (21%) in optB88-vdW and 0.27 (30%) in RPBE. These are too few for a pass.", "A lower arrangement may exist. A fragment that is no step's reactant has seldom had such a start.", "Of 161 random states and tops on covered faces, a search twice as long from another seed found one lower by over 0.1 eV for 29 (18%), by 1.12 eV at most, and only a higher one for 25. It found one for 1 of the 2 that had none.", "In 14 random cases with no spin in the narrower cells, VASP's r²SCAN+rVV10 gave the saddles' heights over their two ends within 0.008 eV of this program's on average (1.0% of their mean size), and 0.04 eV at worst."], "search": "The learned potential PET-MAD relaxed 68 starts, and then 32 changes to the lowest. Some were set aside, as it broke up (7 starts). Another learned potential relaxed the lowest again. DFT relaxed 3 of the proposed structures.", "reaction": "Al(solid) + CH4(g) → AlH(CH3)*", "its_energy_eV": {"covered": {"rev-vdW-DF2": -0.78, "r²SCAN+rVV10": -0.88, "optB88-vdW": -0.91, "RPBE": 0.01, "range": "0.92 eV, 143% of their mean size (0.13 eV without RPBE)", "signs": "too near zero to tell"}, "clean": {"rev-vdW-DF2": -0.3, "r²SCAN+rVV10": -0.37, "optB88-vdW": -0.4, "RPBE": 0.02}}, "rise_from_the_clean_face_eV": {"rev-vdW-DF2": -0.48, "r²SCAN+rVV10": -0.51, "optB88-vdW": -0.51, "RPBE": -0.01, "range": "0.50 eV, 132% of their mean size (0.03 eV without RPBE)", "signs": "too near zero to tell"}, "in_rev-vdW-DF2": {"bonded": "Al to 2 Al and 2 Ti; H to 1 Ti; Al to a spectator's O", "bonded_on_the_clean_face": "Al to 4 Al and 1 Ti; H to 1 Al", "bonds_to_the_slab_Å": {"Al1–Al(s)": [2.66, 2.75], "Al1–Ti(s)": [2.77, 2.96], "H6–Ti(s)": [1.87]}, "own_bonds_Å": {"Al1–C2": 1.99, "C2–H3": 1.1, "C2–H4": 1.1, "C2–H5": 1.1, "Al1–H6": 1.87}, "bader_charge_e": -0.06, "bader_charges_e": {"Al1": 1.41, "C2": -0.69, "H3": -0.02, "H4": -0.02, "H5": -0.02, "H6": -0.72}, "work_function_eV": {"the_layer_alone": 2.9, "with_it": 3.01}, "wavenumbers_cm-1": "104 147 155 223 240 325 417 591 617 644 839 1159 1285 1391 1407 2911 2982 3004", "to_the_nearest_spectators_Å": ["Al1–O(l) 1.90", "H3–H(l) 2.14", "H3–H(l) 2.61"], "structure_Å": "Al1 0.00 0.00 1.36; C2 1.04 0.24 3.04; H3 2.10 -0.06 2.95; H4 1.05 1.31 3.31; H5 0.60 -0.33 3.88; H6 -0.29 -1.75 0.77; Ti(s) 0.04 1.32 -1.28; Ti(s) -0.06 -1.37 -1.05; Al(s) 2.32 -0.03 -0.12; Al(s) -2.34 0.06 0.09; O(l) -1.81 0.14 1.91; H(l) 2.75 -2.09 2.76; H(l) 4.48 0.06 4.00"}, "run_times": ["a search for a fragment's layers with the learned potential PET-MAD (216 atoms): 9,014 s on 16 vCPUs (AMD EPYC).", "anneals by molecular dynamics, and relaxations with a learned potential, and not DFT (139 atoms): 135 s on one shared H100.", "relaxations with a learned potential, and not DFT, 2 runs (139 to 145 atoms): 2 to 3 s each on one shared H100.", "rev-vdW-DF2 relaxation of a slab in our DFT code, 8 runs (139 to 145 atoms): 149 to 399 s each on 16 vCPUs (AMD EPYC, Intel Xeon).", "rev-vdW-DF2 single point on a slab in our DFT code, with a search for lower electronic states, 3 runs (139 to 145 atoms): 36 to 886 s each on 16 vCPUs (AMD EPYC, Intel Xeon).", "a search for a fragment's poses with the learned potential PET-MAD (90 atoms): 249 s on 16 vCPUs (Intel Xeon).", "a search for a fragment's poses among spectators with the learned potential PET-MAD (145 atoms): 652 s on 16 vCPUs (AMD EPYC).", "r²SCAN+rVV10 single point on a slab in our DFT code, with a search for lower electronic states, 2 runs (139 to 145 atoms): 290 to 629 s each on 16 vCPUs (AMD EPYC, Intel Xeon).", "optB88-vdW single point on a slab in our DFT code, with a search for lower electronic states, 2 runs (139 to 145 atoms): 68 to 89 s each on 16 vCPUs (AMD EPYC).", "RPBE single point on a slab in our DFT code, with a search for lower electronic states, 2 runs (139 to 145 atoms): 51 to 66 s each on 16 vCPUs (AMD EPYC).", "rev-vdW-DF2 force constants of an adsorbate by finite differences in our DFT code (145 atoms): 1,323 s on 16 vCPUs (Intel Xeon)."]}